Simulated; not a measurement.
{"formula": "Mn3Ge", "space_group": "P6_3/mmc", "property": "dilute substitutional solute", "of": {"solute": "La"}, "method": {"name": "r²SCAN supercell, relaxed in a fixed cell and corrected for its strain", "program": "dft", "known_error": "In pure non-magnetic metals, plain r²SCAN missed 22 measured heats of solution by 0.13 eV on average and up to 0.5, 32 changes of volume by 0.6 Å³ and up to 3.8, with transition metals' the worst, and 18 bindings with a vacancy by 0.07 eV and up to 0.2, and all three heats at saturation were 0.3 to 0.7 eV too high; no compound was checked; no magnet was checked in this functional."}, "notes": ["One atom of La took the place of one of Mn or Ge in a ferrimagnetic supercell of 64 atoms that repeats every 10.3 Å, and the atoms were relaxed in the fixed cell. Each of three unlike sites was calculated.", "No site between the atoms was calculated. Each relaxation kept its starting symmetry, so a lower form with less would have been missed. Zero-point motion and the entropy of vibrations are left out.", "The remaining notes are on the crystal's structure and ground state.", "A real form can lie above another if it is made at high pressure or temperature. DFT can also misrank two forms, as r²SCAN puts rutile above anatase, and hcp Co above bcc.", "r²SCAN can give a metal moments that are too large, or that the real one lacks, and can choose the wrong order.", "r²SCAN's large moments on Mn made several metals' volumes over 5% too large in our tests."], "caution": "The crystal's structure or ground state is in some doubt; see the notes after the results.", "structure": {"cell": {"a": 5.35, "c": 4.41}, "sites": [["Mn", "6h", 0.8339, 0.6678, 0.25], ["Ge", "2c", "1/3", "2/3", 0.25]], "relaxed_in": "r²SCAN", "starting_structure": "a calculated one from the Materials Project"}, "values": {"replaces": "Mn", "heat_of_solution_from_its_element_eV": 2.29, "chemical_potential_of_the_replaced_atom_for_that_heat_from_its_element_eV": -0.05, "heat_of_solution_at_saturation_eV": 4.51, "change_of_volume_Å3_per_solute_atom": 39.2}, "ground_state": {"method": "r²SCAN", "program": "dft", "energy_above_hull_meV_per_atom": 36, "magnetic_order": "ferrimagnetic"}, "notes_on_the_results": {"notes": ["Its heat of solution on Mn is 2.29 eV, counted from double hcp La (space group P6_3/mmc). That is for the growth of the host that favours the solute most, with a chemical potential, counted from the element at 0 K, of −0.05 eV for Mn, in equilibrium with solid Mn₅Ge₂ from the Materials Project. It would be 2.37 eV on Mn and 3.23 eV on Ge, in the growth that favours each. At saturation the heat on Mn is 4.51 eV, with chemical potentials, counted from the elements at 0 K, of −2.22 eV for La and −0.05 eV for Mn, in equilibrium with solid Mn₄Ge from our own calculations and solid LaMn₂Ge₂ from the Materials Project. That heat depends on how stable solid Mn₄Ge really is, for which only a predicted structure was used. The higher that is, the less dissolves. The host lies 36 meV per atom above its competing phases, which set the chemical potentials. Its own atoms' are on average that much higher, and one element's may be several times that, which would shift the heats.", "Relaxing moves the nearest atoms: 8 Mn by 0.03 to 0.21 Å outwards; 4 Ge by 0.19 Å outwards on average. By the cell's stress and the host's bulk modulus, each atom of La would swell the crystal by 39.2 Å³, or 287% of a mean atom's volume. For the fixed cell's strain, 0.26 eV has been taken off its energy there. For so large a misfit, larger cells changed the heats by up to 0.2 eV in our tests. The La has next to no moment. It changes the crystal's net moment by −3.08 μB.", "The remaining notes are on the crystal's structure and ground state.", "Another structure of this formula, one from our own calculations in space group I4/mmm, lies 29 meV per atom below the crystal.", "A non-collinear magnetic order, of which none was calculated, is likely to be lower.", "In its magnetic order, a distortion strains the crystal by up to 0.6% and shifts atoms by up to 0.06 Å, which is averaged out in the structure that is given."]}, "run_times": {"this_property": ["Choice of a supercell: 2 s on 16 vCPUs (Intel Xeon).", "r²SCAN single point (8 atoms, 1,536 k-points, spin-polarised): 42 s on 4 vCPUs (Intel Xeon 6975P-C).", "r²SCAN single point, 4 runs (spin-polarised): from 21 s (8 atoms, 1,536 k-points) to 7.5 min (64 atoms, 192 k-points) on 16 vCPUs (AMD EPYC), summing to 14 min.", "r²SCAN single point (64 atoms, 192 k-points, spin-polarised): 6.5 min on 32 vCPUs (AMD EPYC).", "r²SCAN relaxation in a fixed cell, 6 runs (64 atoms, 3×3×3 k-mesh, spin-polarised): from 3.6 min (5 steps) to 7.9 min (8 steps) on 16 vCPUs (AMD EPYC), summing to 30 min.", "Together these used 15 vCPU-hours.", "Its runs, timed or not, include those on the perfect crystal, but not any shared ones behind its elements' energies and its competing phases."]}}